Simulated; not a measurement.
{"formula": "CaGe3S4", "space_group": "Cmcm", "property": "elastic stiffness", "method": {"name": "r²SCAN, from the stresses under small strains with the atoms relaxed, at 0 K", "program": "dft", "known_error": "In our tests of r²SCAN on semiconductors and insulators without moments, the bulk modulus was typically 6% from the measured one (167 crystals), and the shear modulus 4%, mostly too high (57)."}, "caution": "Some of these results are doubtful; see the notes after them.", "structure": {"cell": {"a": 7.726, "b": 8.244, "c": 11.128}, "sites": [["Ca", "4c", 0, 0.2416, 0.25], ["Ge", "4c", 0, 0.7813, 0.25], ["Ge", "8e", 0.2794, 0, 0], ["S", "8f", 0, 0.2879, 0.5033], ["S", "8g", 0.2364, 0.9798, 0.25]], "relaxed_in": "r²SCAN", "starting_structure": "a calculated one from the Open Quantum Materials Database"}, "values": {"bulk_modulus_GPa": null, "shear_modulus_GPa": null, "young_modulus_GPa": null, "poisson_ratio": null, "elastically_stable": null, "elastic_constants_GPa": null, "density_g_per_cm3": 3.62}, "ground_state": {"method": "r²SCAN", "program": "dft", "energy_above_hull_meV_per_atom": 122, "magnetic_order": "none"}, "notes_on_the_results": {"notes": ["A strain of about 1% moves atoms by up to 0.24 Å, and that cell ends about 10 meV per atom below the relaxed crystal. So the crystal is unstable, or only a small barrier keeps it from a lower structure, and there are no reliable elastic constants. Atoms of the site S2, counting that element's sites in the structure's order, move furthest, one of them roughly along c, under the strain ε₂ = +1%, ε₅ = −1.5% (x along a and y in the plane of a and b).", "A linear fit to the stresses all the same gives, in GPa, C₁₁ = 67.1, C₁₂ = 35.7, C₁₃ = 5.2, C₂₂ = 59.2, C₂₃ = 5.7, C₃₃ = 118, C₄₄ = 7.8, C₅₅ = −24.7, C₆₆ = 38.7 (atoms relaxed under strains of about 1%, x along a and y in the plane of a and b). By those the crystal would be mechanically unstable, but such a fit can't show that it is. These numbers may be far off, and don't count as results.", "That fit includes the lower structure's stress, so its numbers aren't this crystal's.", "The remaining notes are on the crystal's structure and ground state.", "At its size, the gap in r²SCAN is typically 20 to 40% too narrow, by our tests, and can be under half the real one."]}, "run_times": {"this_property": ["r²SCAN relaxation in a fixed cell for the elastic constants, 6 runs (16 atoms, 144 k-points): from 27 s (5 steps) to 48 s (7 steps) on 16 vCPUs (AMD EPYC), summing to 3.4 min."]}}